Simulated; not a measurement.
{"formula": "CaZrO3", "space_group": "Cmcm", "property": "quasiparticle band gap", "method": {"name": "G₀W₀ from r²SCAN, without phonons or spin–orbit coupling, but for the values that name the coupling", "program": "dft", "known_error": "In our tests on 47 oxides of early transition metals, G₀W₀ from r²SCAN was nearly always too wide: by 0.3 eV on average against ten band gaps, and by 1.2 against 37 edges of absorption. With Ti, V or Cr that is probably partly because our basis is incomplete."}, "notes": ["For the gap with spin–orbit coupling, each band edge is moved as the coupling moves it in r²SCAN.", "Excitons absorb light below this gap: by some tens of meV in a covalent semiconductor, by up to several tenths of an eV in an oxide, and by 1 to 4 eV where molecular ions or separate groups, such as NO₂⁻ or VO₄³⁻, hold them.", "The DFT code gives the quasiparticle levels, and our own scripts extrapolate them in plane waves and k-points and interpolate them onto a denser mesh of k-points."], "values": {"band_gap_eV": 5.88, "gap_type": "direct", "valence_top_at": "Γ", "conduction_bottom_at": "Γ", "least_direct_gap_eV": 5.88, "numerical_error_eV": 0.09, "quasiparticle_weight_at_valence_top": 0.77, "quasiparticle_weight_at_conduction_bottom": 0.82, "gap_between_the_same_states_in_r²SCAN_eV": 4.17, "gap_between_the_same_states_with_bare_exchange_eV": 14.5, "band_gap_with_spin_orbit_eV": 5.86, "least_direct_gap_with_spin_orbit_eV": 5.86}, "structure": {"cell": {"a": 8.02, "b": 8.078, "c": 8.085}, "sites": [["Ca", "4c", 0, 0.0106, 0.25], ["Ca", "4c", 0, 0.4812, 0.25], ["Zr", "8d", 0.25, 0.25, 0], ["O", "8e", 0.1838, 0, 0], ["O", "8f", 0, 0.3112, 0.5529], ["O", "8g", 0.1878, 0.2582, 0.25]], "relaxed_in": "r²SCAN", "starting_structure": "a guess, made by putting other elements into another crystal's structure, and relaxing or resizing it with learned potentials"}, "ground_state": {"method": "r²SCAN", "program": "dft", "energy_above_hull_meV_per_atom": 35, "band_gap_eV": 4.17, "magnetic_order": "none"}, "notes_on_the_results": {"notes": ["On 27 k-points, with the screening and the empty bands cut off at 100 eV, G₀W₀'s gap is an unconverged 5.46 eV. Extrapolating the mesh, from 8 and 27 points, changes that by +0.01 eV. Extrapolating the basis, by runs with harder PAW files and cutoffs of up to 260 eV on a coarser mesh, and by a remainder that is fitted to higher cutoffs in small cells, changes it by +0.41 eV. The numerical error is about ±0.09 eV, mostly from the basis.", "Spin–orbit coupling changes r²SCAN's gap by under 0.02 eV.", "The remaining notes are on the crystal's structure and ground state.", "The crystal lies 35 meV per atom above another structure of this formula, a measured one (COD 1532747) in space group Pnma."]}, "run_times": {"this_property": ["G₀W₀@r²SCAN quasiparticle energies with their ground state, 4 runs (20 atoms): from 19 s (2 k-points, 675 bands, 100 eV screening cutoff) to 62 s (2 k-points, 1,340 bands, 165 eV screening cutoff) on 4 vCPUs (Intel Xeon), summing to 2.9 min.", "G₀W₀@r²SCAN quasiparticle energies with their ground state, 2 runs (20 atoms): 32 s (3×3×3 k-mesh, 675 bands, 100 eV screening cutoff) and 57 s (2 k-points, 2,573 bands, 260 eV screening cutoff) on 16 vCPUs (Intel Xeon).", "r²SCAN single point with band energies (20 atoms, 32 k-points, bands at 9 k-points): 14 s on 4 vCPUs (Intel Xeon).", "r²SCAN+SOC single point with band energies (20 atoms, 32 k-points, with a search for the band edges over many further k-points): 19 s on 16 vCPUs (Intel Xeon).", "Together these used 41 vCPU-minutes."]}}